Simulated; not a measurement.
{"formula": "KCuRuF6", "space_group": "C2", "property": "orbital make-up of the electronic states", "method": {"name": "r²SCAN, with Löwdin's projections of the states", "program": "our DFT code", "known_error": "In our tests on 61 crystals, our DFT code and VASP agreed within 0.05 eV on a centre and 1 point on a share nine times in ten, but another choice of orbitals often changes a share by 10 to 60% of itself, and typically moves a centre by 0.1 eV, or by 0.3 for an early metal's d and 0.7 for a metal's p."}, "notes": ["Our DFT code projects the states on free atoms' orbitals, made orthogonal by Löwdin's method, and our own script averages over energy, so counts and shares are approximate.", "A shell's centre is the mean energy of the middle 80% of its filled states, over all its element's atoms, and its marks are the means around their 10% and 90% points. Its count includes its share of the bonds, so a formally empty shell has one too.", "What a shell has below the lowest energy that is counted, as in the 2s bands of N, O and F, is left out, so its count can be short.", "Energies are from the valence-band top, and states are counted down to −12 eV, or −17 for K 3p. A shell may have gaps between its marks, so its centre is a mean and needn't be a level. Weight in a distant band can pull a mark far out, and the centre too.", "The shares of the highest filled and the lowest empty state are means over any states that are degenerate with them. Those within 0.3 eV can differ, since a flatter band nearby can outweigh that state.", "The rest of the states lies in shells that aren't named, such as most elements' outer s, or in no orbital, as between the atoms. Most metals' empty p shells aren't projected on, so their neighbours' counts and shares take in part of that weight.", "The remaining notes are on the crystal's structure and ground state.", "r²SCAN can choose the wrong magnetic order, or give one to a crystal that really has none."], "caution": "The crystal's structure or ground state is in some doubt; see the notes after the results.", "structure": {"cell": {"a": 5.593, "b": 8.99, "c": 5.693, "beta": 92.37}, "sites": [["K", "2a", 0, 0, 0], ["Cu", "2b", 0, 0.6849, 0.5], ["Ru", "2b", 0, 0.3458, 0.5], ["F", "4c", 0.1344, 0.5169, 0.6899], ["F", "4c", 0.1537, 0.2016, 0.7088], ["F", "4c", 0.1891, 0.8354, 0.6684]], "relaxed_in": "r²SCAN", "starting_structure": "a calculated one from the Alexandria database"}, "values": {"filled_shells": {"K 3p": {"electrons_per_atom": 6.0, "centre_eV": -12.5, "lower_mark_eV": -12.5, "upper_mark_eV": -12.5}, "Cu 3d": {"electrons_per_atom": 9.3, "centre_eV": -2.29, "lower_mark_eV": -5.4, "upper_mark_eV": -1.2}, "Ru 4d": {"electrons_per_atom": 5.9, "centre_eV": -2.58, "lower_mark_eV": -7.0, "upper_mark_eV": 0.0}, "F 2p": {"electrons_per_atom": 5.6, "centre_eV": -5.4, "lower_mark_eV": -6.9, "upper_mark_eV": -3.6}}, "shares_within_0.3_eV_of_the_valence_band_top_percent": {"Ru 4d": 71, "F 2p": 17, "Cu 3d": 10, "the rest": 2}, "shares_within_0.3_eV_of_the_conduction_band_bottom_percent": {"Cu 3d": 61, "F 2p": 20, "Ru 4d": 16, "the rest": 2}, "shares_of_the_highest_filled_state_percent": {"Ru 4d": 78, "F 2p": 18, "Cu 3d": 2, "the rest": 2}, "shares_of_the_lowest_empty_state_percent": {"Cu 3d": 62, "F 2p": 19, "Ru 4d": 16, "the rest": 3}, "other_spins_edge_below_the_valence_band_top_eV": 0.53, "other_spins_edge_above_the_conduction_band_bottom_eV": 1.96, "top_and_bottom_have_opposite_spins": false}, "ground_state": {"method": "r²SCAN", "program": "our DFT code", "energy_above_hull_meV_per_atom": 52, "magnetic_order": "ferromagnetic", "kind_of_order_is_decided_in_this_method": false}, "notes_on_the_results": {"notes": ["The highest energy at which K 3p holds most of the states is −12.44 eV, and the next band begins 5.00 eV above that.", "The remaining notes are on the crystal's structure and ground state.", "The crystal's relaxation began in space group P312 with 9 atoms in the primitive cell, and didn't keep that symmetry.", "The magnetic order is undecided, since the lowest states are too close to rank with confidence.", "Without a U, the gap in r²SCAN of a compound with moments on an open d shell can be several times too narrow.", "The ground state leaves out spin–orbit coupling, which is strong on Ru, and can change or remove the moments, and with them the order and any gap."]}, "run_times": {"this_property": ["Our DFT code, r²SCAN single point with density of states (9 atoms, 180 k-points, 1,440-point k-mesh for the density of states, spin-polarised): 71 s on 16 vCPUs (Intel Xeon)."]}}